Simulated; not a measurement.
{"formula": "NaLaGa4S8", "space_group": "Fddd", "property": "point defect", "of": {"defect": "S vacancy", "site": ["S", "32h", 0.0042, 0.0019, 0.5834]}, "method": {"name": "HSE06 supercell at one k-point, with the atoms held where r²SCAN left them after a search in PBEsol, and corrected for its size", "program": "VASP 6.6.1, with our DFT code for the band gap and the permittivities, and pydefect 0.10.1 for the correction", "known_error": "Seven anion vacancies' levels were 0.5 eV from measured ones on average."}, "notes": ["Only the nearest neighbours are listed, so longer bonds may be left out.", "The remaining notes are on the crystal's structure and ground state.", "The gap in r²SCAN is typically 20 to 30% too narrow, by our tests."], "caution": "Some of these results are doubtful; see the notes after them.", "values": {"host_band_gap_eV": 3.22, "stable_charges": [2, 0, -2], "further_charges_may_be_stable": true, "transition_levels": [{"charges": "+2/0", "above_valence_band_eV": 1.79, "below_conduction_band_eV": 1.43}, {"charges": "0/-2", "above_valence_band_eV": 3.02, "below_conduction_band_eV": 0.2}]}, "structure": {"origin_choice": 2, "cell": {"a": 12.205, "b": 20.365, "c": 20.518}, "sites": [["Na", "16g", 0.125, 0.125, 0.3719], ["La", "8a", 0.125, 0.125, 0.125], ["La", "8b", 0.125, 0.125, 0.625], ["Ga", "32h", 0.0855, 0.3047, 0.2501], ["Ga", "32h", 0.1244, 0.2612, 0.7522], ["S", "32h", 0.0034, 0.3438, 0.4974], ["S", "32h", 0.0022, 0.0016, 0.0838], ["S", "32h", 0.0042, 0.0019, 0.5834], ["S", "32h", 0.0149, 0.0802, 0.751]], "relaxed_in": "r²SCAN", "starting_structure": "a calculated one from the Materials Project"}, "ground_state": {"method": "r²SCAN", "program": "our DFT code", "energy_above_hull_meV_per_atom": 0, "magnetic_order": "none"}, "notes_on_the_results": {"notes": ["Charges from +2 to −2 were calculated, in a supercell of 56 atoms whose images lie 11.9 Å apart. There, at one mean-value k-point, away from Γ, VASP relaxed 16 defect structures with PBEsol, and then, with r²SCAN, the best at each charge that the defect held. A relaxation stops, often at its first step in the second functional, once it is predicted to gain under 4 meV more in the first or 8 meV in the second, and that gain is counted. One that runs out of steps may have up to 50 meV left. The size correction (after Kumagai and Oba) uses a static permittivity of 9.1 to 11.0 by axis. Of three sites it is on the one that is lowest at a charge of +2, by 0.32 and 0.50 eV in PBEsol. Its other charges were started only there, and on another site its levels may differ. Of the four sites that S has, only three were calculated.", "VASP then ran HSE06 on five of the defect's structures and on the perfect cell, with the atoms held. Those are the states that were stable in r²SCAN or might become so, and the hybrid hasn't tested any other charge. The valence-band top is the perfect cell's highest level, moved by r²SCAN's step from its k-point to the true top, and the gap of 3.2 eV is HSE06's by our DFT code.", "As the Fermi level rises through the gap, the defect's charge seems to go from +2 to 0, then −2. (+2/0) lies 1.79 eV above the valence-band top and 1.43 eV below the conduction-band bottom. It takes more than one electron at once (negative U), and there the charge +1 lies 0.44 eV higher. (0/−2) lies 3.02 eV above the valence-band top and 0.20 eV below the conduction-band bottom. It takes more than one electron at once, but there the charge −1 lies 0.01 eV higher, so near that a negative U isn't shown.", "Counting from the valence-band top, the study from r²SCAN's energies, in the same gap, has (+2/0) at 1.70 eV; (0/−1) at 2.90 eV; (−1/−2) at 2.99 eV.", "At a charge of +2, one Ga atom nearby moves 1.1 Å away from the site, and then has 4 S at 2.18 to 2.61 Å, while one other Ga atom moves 1.1 Å away from the site. At a charge of 0, its 2 nearest Ga (at first 2.30 Å away) move about 0.2 Å inwards. At a charge of −2, its 2 nearest Ga (at first 2.30 Å away) move about 0.5 Å inwards.", "Much of the conduction-band bottom lies on La, whose 4f levels r²SCAN misplaces, so the defect's levels are less sure than usual. That near the conduction-band bottom, and at so high a charge, (0/−2) may not lie in the gap at all, given the error of the correction for the cell's size.", "The study in r²SCAN has these doubts, which the hybrid hasn't tested. A separate search, for the crystal's doping limits, found this defect lower, with a formation energy at the valence-band top of 4.47 eV at a charge of −1 and 7.48 eV at −2, though perhaps on another site. So a stable charge or a level may be missing or wrong here.", "HSE06 often makes so wide a gap too narrow, by a few tenths of an eV or, in the widest, by over 2 eV, so levels may lie further from one edge or both than is given, and one just inside the true gap may be missed."]}, "run_times": {"this_property": ["Our DFT code, r²SCAN single point (56 atoms, 2×2×2 k-mesh): 27 s on 4 vCPUs (AMD EPYC).", "Our DFT code, HSE06 single point (56 atoms, 4 k-points): 2.7 min on 32 vCPUs (Intel Xeon).", "Our DFT code, r²SCAN single point with band energies (56 atoms, 3×3×3 k-mesh, bands at 4 k-points): 14 s on 16 vCPUs (AMD EPYC).", "Our DFT code, r²SCAN DFPT Γ-point phonons, permittivity and Born charges with their ground state (56 atoms, 16 k-points, further k-points of its own for the field's response): 8.1 min on 16 vCPUs (AMD EPYC).", "pydefect, finite-size charge corrections, 20 runs: 2 to 4 s each on 4 vCPUs, summing to 51 s.", "Its runs, timed or not, include those on the perfect crystal, and the semilocal search for the defect's structures."]}}